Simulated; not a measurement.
{"formula": "Sc3Ir7P4", "space_group": "C2/m", "property": "optical response and colour of a metal", "method": {"name": "r²SCAN", "program": "dft", "known_error": "In our tests on 21 metals, its reflectance near 633 nm missed the measured one by 4 percentage points in the median, but by 19 to 28 in copper, TiN and AuAl₂, and in an earlier test by 38 in VN."}, "notes": ["The spectrum is that of independent particles, without local fields or spin–orbit coupling. The free electrons' damping isn't calculated, but taken as 0.1 eV. The transitions between bands are smeared by 0.1 eV, and their lifetimes, which would smooth peaks and dips, are left out.", "A reflectance is a flat surface's at normal incidence, and the colour is that of its mirror reflection in daylight. They and ε are means over polarisations. The film is free-standing and has that mean ε, and the sunlight is AM1.5G. The sphere is far smaller than the wavelength, and a value for a range is a mean over photon energy.", "The lowest plasmon is taken as the first energy at which ε₁ rises through zero with an ε₂ under 2, or under 5 if that zero is sharp. The strongest peak of energy loss can lie far higher. Over 8 eV ε₁ often grazes zero, so the plasmon can be many eV wide, and another zero could have counted. Its energy hasn't been tested against measurement."], "structure": {"cell": {"a": 14.479, "b": 3.869, "c": 8.917, "beta": 123.62}, "sites": [["Sc", "2a", 0, 0, 0], ["Sc", "4i", 0.3286, 0, 0.333], ["Ir", "2c", 0, 0, 0.5], ["Ir", "4i", 0.1659, 0, 0.4216], ["Ir", "4i", 0.2993, 0, 0.9454], ["Ir", "4i", 0.4936, 0, 0.7243], ["P", "4i", 0.1111, 0, 0.8293], ["P", "4i", 0.3317, 0, 0.7267]], "relaxed_in": "r²SCAN", "starting_structure": "a guess, made by putting other elements into another crystal's structure, and relaxing or resizing it with learned potentials"}, "values": {"unscreened_plasma_energy_of_free_electrons_eV": 2.72, "least_unscreened_plasma_energy_over_polarisations_eV": 2.02, "polarisation_of_plasmon_and_onset": "in the direction in which the crystal conducts best", "lowest_plasmon_eV": 23.1, "interband_onset_eV": null, "reflectance_percent": {"450 nm": 50, "550 nm": 49, "633 nm": 50, "650 nm": 50}, "permittivity_at_633_nm": {"ε1": 11, "ε2": 21}, "interband_ε2": {"0.5 eV": 36, "0.75 eV": 24, "1 eV": 20, "1.25 eV": 21, "1.5 eV": 22, "2 eV": 21, "3 eV": 17, "5 eV": 11}, "colour_CIELAB": {"L*": 75, "a*": 1, "b*": -1, "C*": 1}, "sunlight_absorbed_by_an_opaque_piece_percent": 49, "daylight_through_a_10_nm_film_percent": 21, "width_of_hyperbolic_range_eV": 0.0, "absorption_of_a_small_sphere_in_water_um2_per_um3": {"400 to 700 nm": 10, "700 to 1350 nm": 4.1}, "mean_interband_ε2_from_800_to_2500_nm": 23}, "ground_state": {"method": "r²SCAN", "program": "dft", "energy_above_hull_meV_per_atom": 0, "magnetic_order": "none"}, "notes_on_the_results": {"notes": ["The free electrons' plasma energy is 2.72 eV (3.3 at 13° from c, 2.7 along b and 2.0 at 47° from a). The plasmon is given for light polarised in the direction in which the crystal conducts best. That polarisation's ε₁ first rises through zero at 0.94 eV, but with an ε₂ of 27 that is too damped to count as a plasmon. The lowest zero that is sharp, or has little loss, is the plasmon at 23.10 eV.", "For light polarised in the direction in which the crystal conducts best, the ε₂ of the transitions between bands is already over 1 at 0.3 eV, the lowest energy that is looked at, so no onset is given. A clear window, in which it stays under 1 just above the plasmon, is looked for only where the plasmon lies under 5 eV.", "The absorption of a small sphere of it in water has no strong, clear peak between 0.5 and 5 eV, but rises to 46 μm² per μm³ by 5 eV. The sphere's plasmon needs ε₁ near −3.5 and a small ε₂.", "From 5.96 eV to 7.86 eV, ε₁ is negative for one polarisation and positive for another, and that is the widest of several such stretches. But to count as hyperbolic it has to be larger in size than ε₂ in both, and no such range is 0.05 eV wide. Within that stretch it comes nearest at 7.16 eV, where ε is −0.96 + 7.8i at 58° from a and 1.2 + 6.8i at 24° from c."]}, "run_times": {"this_property": ["r²SCAN single point with independent-particle optics (14 atoms, 288 k-points, 201 bands, k·p interpolation between the k-points): 71 s on 16 vCPUs (AMD EPYC)."]}}